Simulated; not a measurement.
{"material": "P6₃/mmc PdTe(10-10) on Fm-3m Co₂FeAl(110)", "family": "joints between two conductors", "design": {"substrate": "Co2FeAl", "film": "PdTe", "fit": 1}, "method": "One abrupt interface between two stoichiometric slabs in vacuum, at 0 K, with the film strained to the substrate. Indices are on the axes of each space group's standard setting. Each crystal was relaxed beforehand in r²SCAN+rVV10 in VASP. The learned potential PET-MAD ranked its faces and endings, and with D3 chose the arrangement, and but for magnetic metals and some other magnets set the film's thinning and inner displacements and each slab's far face, which DFT holds as they are. r²SCAN+rVV10 in our DFT code (PAW, 480 eV, dipole correction) relaxed up to 6 Å on each side of the interface, and the same atoms of each slab alone, for up to three pairs of endings. The values are those of the pair with the highest work of separation less the cost of its two cuts, which is the potential's less what the bare slabs gain in DFT.", "check_against_measurements": {"summary": "The works were compared with published values for 30 pairs. The 6 pairs of solid elements, whose values rest on estimated surface energies, were 0.27 J/m² off (root mean square), but the 24 of a metal on a carbide, nitride or boride, mostly measured as liquid drops and then raised by 28% (the median by which the solid metals' calculated surface energies exceed their liquids' measured surface tensions), were 1.3 J/m² too high on average, and their differences hardly beat predicting none (1.15 against 1.26 J/m²). The work functions of 41 faces, nearly all of elements, were 0.31 eV off, and 0.11 eV too low on average. Works between other compounds, and the distance, are unchecked. About a fifth of the library was added after this comparison: most of its magnets, ordered alloys and semimetals, every crystal of over 24 atoms, and those with Pr, Nd or a noble gas.", "properties": {"work of separation": {"bar": "missed, with an error in a change of 1.18 J/m², against a bar of 0.45 and 1.44 for predicting no change", "least_change_taken_as_resolved": "1.45 J/m²"}, "contact potential": {"bar": "missed, with an error in a change of 0.41 eV, against a bar of 0.30 and 0.82 for predicting no change", "least_change_taken_as_resolved": "0.45 eV"}}}, "warnings": ["Nothing tests how far the two crystals would react in time, or whether this interface could be grown. Other faces, endings or oxygen contents can give very different values."], "substrate": {"formula": "Co2FeAl", "space_group": "Fm-3m", "lattice_lengths_A": [5.644, 5.644, 5.644], "face": "(110)", "cells_in_the_ending": 1, "outer_planes_before_relaxing": "Co₂FeAl, Co₂FeAl at 2.0 Å", "on_the_relaxed_bare_face": "each element's outermost atom lies at a depth of 0.0 Å for Al, 0.1 Å for Co and 0.1 Å for Fe", "bare_work_function_eV": 4.85}, "film": {"formula": "PdTe", "space_group": "P6_3/mmc", "lattice_lengths_A": [4.17, 4.17, 5.708], "face": "(10-10)", "cells_in_the_ending": 1, "outer_planes_before_relaxing": "Te, Pd₂ at 1.2 Å, Te at 2.4 Å", "on_the_relaxed_bare_face": "each element's outermost atom lies at a depth of 0.0 Å for Te and 1.3 Å for Pd", "note": "The lattice lengths are the unstrained crystal's, and the bare levels the strained film's.", "bare_work_function_eV": 4.98}, "fit": "1 cell of PdTe(10-10) on 1 of Co₂FeAl(110), with [1-210] along [1-10], in 22.5 Å² and 40 atoms; the film is strained by −1.1% and −4.3% in the plane and +4.0% along its normal", "values": {"work_of_separation_J_per_m2": 2.31, "shortest_distance_across_A": 2.42, "contact_potential_eV": 0.13}, "standard_errors": {}, "definitions": {"work_of_separation_J_per_m2": "The energy to part the interface into two relaxed slabs, with the film still strained.", "shortest_distance_across_A": "The shortest distance between an atom of the substrate and one of the film.", "contact_potential_eV": "The film's work function less the substrate's, on the bare faces that join."}, "search": ["the learned potential PET-MAD, with D3's dispersion, relaxed 32 placings, and has a work of separation of 2.13 J/m² for this one", "Co₂FeAl ends, before relaxing and in one cell of its face, in Co₂FeAl, Co₂FeAl at 2.0 Å", "PdTe ends, before relaxing and in one cell of its face, in Te, Pd₂ at 1.2 Å, Te at 2.4 Å", "the potential has no spin, and was given Ni in place of Co and Cr in place of Fe", "in the search, ferromagnetic Co₂FeAl kept its bulk's structure throughout"], "other_endings": [], "bonding": "shortest distance across 2.42 Å (Te–Co, the film's atom first); contacts within 1.17 times their covalent radii and 0.7 Å of both atoms' shortest: Te–Co 8.9 per nm² at 2.42–2.64 Å, Pd–Al 4.4 per nm² at 2.49 Å, Pd–Fe 4.4 per nm² at 2.71 Å, Te–Fe 8.9 per nm² at 2.89–2.91 Å, Pd–Co 8.9 per nm² at 2.91–2.92 Å", "structure": {"cell_A": [[3.991, 0.0, 0.0], [0.0, 5.644, 0.0], [0.0, 0.0, 40.32]], "symbols": "Co Co Fe Al Co Co Fe Al Co Co Fe Al Co Co Fe Al Co Co Fe Al Co Co Fe Al Te Pd Pd Te Te Pd Pd Te Te Pd Pd Te Te Pd Pd Te", "substrate_atoms": 24, "positions_from_the_learned_potential_A": [[0.0, 4.23, 7.37], [0.0, 1.41, 7.37], [2.0, 2.82, 7.37], [2.0, 0.0, 7.37], [2.0, 1.41, 9.37], [2.0, 4.23, 9.37], [0.0, 0.0, 9.37], [0.0, 2.82, 9.37], [0.0, 4.23, 11.36], [0.0, 1.41, 11.36], [2.0, 2.82, 11.36], [2.0, 0.0, 11.36], [2.0, 1.41, 13.36], [2.0, 4.23, 13.36], [0.0, 0.0, 13.36], [0.0, 2.82, 13.36], [0.0, 4.23, 15.35], [0.0, 1.41, 15.35], [2.0, 2.82, 15.35], [2.0, 0.0, 15.35], [2.0, 1.41, 17.35], [2.0, 4.23, 17.35], [0.0, 0.0, 17.35], [0.0, 2.82, 17.35], [3.75, 2.8, 32.95], [1.75, 4.19, 31.66], [1.75, 1.42, 31.66], [3.75, 5.63, 30.53], [1.75, 2.81, 29.19], [3.74, 4.23, 27.96], [3.74, 1.4, 27.96], [1.74, 5.64, 26.68], [3.74, 2.82, 25.49], [1.75, 4.2, 24.29], [1.74, 1.42, 24.09], [3.74, 5.54, 23.03], [1.75, 2.63, 21.57], [3.76, 4.2, 20.72], [3.76, 1.72, 19.58], [1.77, 5.51, 19.42]], "relaxed_positions_A": [[0.0, 4.23, 7.37], [0.0, 1.41, 7.37], [2.0, 2.82, 7.37], [2.0, 0.0, 7.37], [2.0, 1.41, 9.37], [2.0, 4.23, 9.37], [0.0, 0.0, 9.37], [0.0, 2.82, 9.37], [0.0, 4.23, 11.36], [0.0, 1.41, 11.36], [2.0, 2.82, 11.36], [2.0, 0.0, 11.36], [1.99, 1.41, 13.35], [1.99, 4.23, 13.36], [-0.01, 0.0, 13.36], [-0.01, 2.82, 13.35], [-0.02, 4.24, 15.35], [-0.02, 1.43, 15.39], [1.98, 2.81, 15.36], [1.98, 0.03, 15.33], [1.98, 1.42, 17.41], [1.98, 4.24, 17.22], [-0.02, -0.01, 17.3], [-0.02, 2.89, 17.43], [3.88, 2.63, 32.94], [1.88, 4.01, 31.66], [1.88, 1.24, 31.65], [3.88, 5.45, 30.53], [1.87, 2.64, 29.19], [3.87, 4.06, 27.95], [3.87, 1.22, 27.95], [1.87, 5.46, 26.68], [3.87, 2.64, 25.48], [1.88, 4.02, 24.23], [1.88, 1.22, 24.13], [3.88, 5.41, 23.02], [1.91, 2.52, 21.65], [3.93, 4.04, 20.73], [3.98, 1.53, 19.52], [1.96, 5.31, 19.38]], "largest_force_eV_per_A": 0.047}, "run_times": ["structure search with the learned potential PET-MAD and D3 (40 atoms): 130 s on 16 vCPUs (AMD EPYC).", "r²SCAN+rVV10 relaxation of a slab in our DFT code, 3 runs (16 to 40 atoms): 45 to 462 s each on 16 vCPUs (AMD EPYC, Intel Xeon).", "r²SCAN+rVV10 single point of a slab in our DFT code, 3 runs (16 to 40 atoms): 30 to 452 s each on 16 vCPUs (AMD EPYC, Intel Xeon)."]}